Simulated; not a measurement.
{"formula": "MnFeAl12", "space_group": "Amm2", "property": "a calculation that gave no result", "of": {"calculation": "a core-hole calculation", "settings": {"element": "Mn", "functional": "hse06"}}, "method": {"name": "a core-hole calculation in HSE06, for the crystal as relaxed in r²SCAN", "program": "dft"}, "notes": ["The remaining notes are on the crystal's structure and ground state.", "r²SCAN puts the magnetic metals Cr, Fe and Co too low in energy beside many of their compounds, so one that has been made can seem unstable, most of all where that element is among its competing phases.", "r²SCAN can give a metal moments that are too large, or that the real one lacks, and can choose the wrong order."], "structure": {"cell": {"a": 8.72, "b": 7.449, "c": 6.405}, "sites": [["Mn", "2a", 0, 0, 0], ["Fe", "2b", 0.5, 0, 0.0773], ["Al", "4c", 0.1507, 0, 0.6819], ["Al", "4c", 0.3488, 0, 0.3909], ["Al", "4d", 0, 0.1827, 0.3279], ["Al", "4e", 0.5, 0.1828, 0.7484], ["Al", "8f", 0.2513, 0.1752, 0.0359]], "relaxed_in": "r²SCAN", "starting_structure": "a calculated one from the Materials Project"}, "ground_state": {"method": "r²SCAN", "program": "dft", "energy_above_hull_meV_per_atom": 8, "magnetic_order": "antiferromagnetic"}, "notes_on_the_results": {"notes": ["The DFT code gave no binding energy, since with the hole the supercell's moments or occupations changed by more than it allows for a hole."]}, "run_times": {"this_calculation": ["HSE06 single point (28 atoms, 64 k-points, spin-polarised): 1.9 min on 16 vCPUs (AMD EPYC).", "HSE06 ΔSCF core-level binding energy from a ground state and a core-hole run, with its final state rejected (56 atoms, 32 k-points, spin-polarised): 2.8 h on 32 vCPUs (Intel Xeon).", "Together these used 90 vCPU-hours."]}}